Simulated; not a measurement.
{"formula": "C6H14N4O6Zn", "space_group": "P-1", "property": "electric field gradients and quadrupole couplings", "method": {"name": "r²SCAN+rVV10", "program": "dft", "known_error": "In our tests on 74 crystals, 83 quadrupole couplings of various elements lay typically 10% from the measured ones, and within 25% four times in five, though small ones can be far off."}, "notes": ["The gradients are for atoms at rest. Vzz is the tensor's principal value of largest size. A coupling is the size of eQVzz/h, for the isotope's tabulated quadrupole moment Q (Stone, IAEA, INDC(NDS)-0833, 2021). A site's number counts its element's sites in the structure's order.", "Our tests had no ²H, and no ¹⁴N in a molecule. Where water or a CH₃, NH₃ or NH₄ group turns, a measured coupling is an average, and can be far smaller.", "The remaining notes are on the crystal's structure and ground state.", "In a crystal of molecules, the gap in r²SCAN+rVV10 was typically 35 to 45% narrower than by G₀W₀ in our tests."], "caution": "Some of these results are doubtful; see the notes after them.", "structure": {"cell": {"a": 7.29, "b": 7.783, "c": 10.502, "alpha": 81.98, "beta": 75.67, "gamma": 70.52}, "sites": [["Zn", "2i", 0.2379, 0.2355, 0.2438], ["C", "2i", 0.0607, 0.9558, 0.6654], ["C", "2i", 0.2192, 0.5644, 0.0682], ["C", "2i", 0.2354, 0.1209, 0.9124], ["C", "2i", 0.2385, 0.4164, 0.6004], ["C", "2i", 0.2809, 0.3775, 0.4584], ["C", "2i", 0.4383, 1.0076, 0.8465], ["O", "2i", -0.0016, 0.1619, 0.2544], ["O", "2i", 0.1239, 0.4594, 0.136], ["O", "2i", 0.2029, 0.2627, 0.4318], ["O", "2i", 0.3906, 0.4466, 0.3723], ["O", "2i", 0.4483, 0.925, 0.2394], ["O", "2i", 0.5066, 0.1648, 0.1209], ["N", "2i", 0.0639, 0.8847, 0.3685], ["N", "2i", 0.1992, 0.6191, 0.9447], ["N", "2i", 0.2576, 0.923, 0.616], ["N", "2i", 0.3372, 0.6228, 0.1184], ["H", "2i", 0.0099, 0.7985, 0.4375], ["H", "2i", 0.0913, 0.5953, 0.9112], ["H", "2i", 0.1026, 0.39, 0.6567], ["H", "2i", 0.129, 0.119, 0.8555], ["H", "2i", 0.211, 0.8578, 0.3286], ["H", "2i", 0.1897, 0.0655, 1.012], ["H", "2i", 0.2297, 0.2622, 0.9133], ["H", "2i", 0.2677, 0.7087, 0.8935], ["H", "2i", 0.2299, 0.5565, 0.6094], ["H", "2i", 0.3013, 1.0078, 0.5415], ["H", "2i", 0.3499, 0.7951, 0.6293], ["H", "2i", 0.3679, 0.5672, 0.2071], ["H", "2i", 0.3632, 0.3279, 0.6431], ["H", "2i", 0.4144, 0.7021, 0.0607]], "relaxed_in": "r²SCAN+rVV10", "starting_structure": "a measured one from the Crystallography Open Database"}, "values": {"sites": {"Zn": {"Vzz_1e21_V_per_m2": 3.98, "asymmetry": 1.0, "isotope": "67Zn", "quadrupole_coupling_size_MHz": 11.7, "highest_NQR_line_MHz": 3.11}, "C1": {"Vzz_1e21_V_per_m2": 2.84, "asymmetry": 0.12}, "C2": {"Vzz_1e21_V_per_m2": 2.81, "asymmetry": 0.25}, "C3": {"Vzz_1e21_V_per_m2": 0.83, "asymmetry": 0.67}, "C4": {"Vzz_1e21_V_per_m2": 0.99, "asymmetry": 0.17}, "C5": {"Vzz_1e21_V_per_m2": 4.24, "asymmetry": 0.58}, "C6": {"Vzz_1e21_V_per_m2": 4.19, "asymmetry": 0.48}, "O1": {"Vzz_1e21_V_per_m2": 13.1, "asymmetry": 0.78, "isotope": "17O", "quadrupole_coupling_size_MHz": 8.09, "highest_NQR_line_MHz": 2.22}, "O2": {"Vzz_1e21_V_per_m2": 13.3, "asymmetry": 0.7, "isotope": "17O", "quadrupole_coupling_size_MHz": 8.24, "highest_NQR_line_MHz": 2.29}, "O3": {"Vzz_1e21_V_per_m2": 10.5, "asymmetry": 0.75, "isotope": "17O", "quadrupole_coupling_size_MHz": 6.48, "highest_NQR_line_MHz": 1.79}, "O4": {"Vzz_1e21_V_per_m2": -14.1, "asymmetry": 0.26, "isotope": "17O", "quadrupole_coupling_size_MHz": 8.74, "highest_NQR_line_MHz": 2.59}, "O5": {"Vzz_1e21_V_per_m2": -12.2, "asymmetry": 0.48, "isotope": "17O", "quadrupole_coupling_size_MHz": 7.55, "highest_NQR_line_MHz": 2.17}, "O6": {"Vzz_1e21_V_per_m2": 9.71, "asymmetry": 0.78, "isotope": "17O", "quadrupole_coupling_size_MHz": 6.01, "highest_NQR_line_MHz": 1.65}, "N1": {"Vzz_1e21_V_per_m2": -7.68, "asymmetry": 0.33, "Vzz_axis": "at 89° to the line to its nearest atom, an H", "isotope": "14N", "quadrupole_coupling_size_MHz": 3.8, "highest_NQR_line_MHz": 3.16}, "N2": {"Vzz_1e21_V_per_m2": -7.8, "asymmetry": 0.29, "Vzz_axis": "at 85° to the line to its nearest atom, an H", "isotope": "14N", "quadrupole_coupling_size_MHz": 3.86, "highest_NQR_line_MHz": 3.17}, "N3": {"Vzz_1e21_V_per_m2": -8.58, "asymmetry": 0.23, "Vzz_axis": "at 83° to the line to its nearest atom, an H", "isotope": "14N", "quadrupole_coupling_size_MHz": 4.24, "highest_NQR_line_MHz": 3.43}, "N4": {"Vzz_1e21_V_per_m2": -7.73, "asymmetry": 0.32, "Vzz_axis": "at 86° to the line to its nearest atom, an H", "isotope": "14N", "quadrupole_coupling_size_MHz": 3.82, "highest_NQR_line_MHz": 3.17}, "H1": {"Vzz_1e21_V_per_m2": 3.3, "asymmetry": 0.17, "isotope": "2H", "quadrupole_coupling_size_MHz": 0.228, "highest_NQR_line_MHz": 0.181}, "H2": {"Vzz_1e21_V_per_m2": 3.27, "asymmetry": 0.17, "isotope": "2H", "quadrupole_coupling_size_MHz": 0.226, "highest_NQR_line_MHz": 0.179}, "H3": {"Vzz_1e21_V_per_m2": 2.82, "asymmetry": 0.03, "isotope": "2H", "quadrupole_coupling_size_MHz": 0.195, "highest_NQR_line_MHz": 0.147}, "H4": {"Vzz_1e21_V_per_m2": 2.79, "asymmetry": 0.03, "isotope": "2H", "quadrupole_coupling_size_MHz": 0.193, "highest_NQR_line_MHz": 0.146}, "H5": {"Vzz_1e21_V_per_m2": 3.45, "asymmetry": 0.17, "isotope": "2H", "quadrupole_coupling_size_MHz": 0.239, "highest_NQR_line_MHz": 0.189}, "H6": {"Vzz_1e21_V_per_m2": 2.78, "asymmetry": 0.02, "isotope": "2H", "quadrupole_coupling_size_MHz": 0.192, "highest_NQR_line_MHz": 0.145}, "H7": {"Vzz_1e21_V_per_m2": 2.82, "asymmetry": 0.04, "isotope": "2H", "quadrupole_coupling_size_MHz": 0.195, "highest_NQR_line_MHz": 0.148}, "H8": {"Vzz_1e21_V_per_m2": 3.57, "asymmetry": 0.16, "isotope": "2H", "quadrupole_coupling_size_MHz": 0.247, "highest_NQR_line_MHz": 0.195}, "H9": {"Vzz_1e21_V_per_m2": 2.88, "asymmetry": 0.04, "isotope": "2H", "quadrupole_coupling_size_MHz": 0.199, "highest_NQR_line_MHz": 0.151}, "H10": {"Vzz_1e21_V_per_m2": 3.56, "asymmetry": 0.18, "isotope": "2H", "quadrupole_coupling_size_MHz": 0.246, "highest_NQR_line_MHz": 0.196}, "H11": {"Vzz_1e21_V_per_m2": 3.49, "asymmetry": 0.19, "isotope": "2H", "quadrupole_coupling_size_MHz": 0.241, "highest_NQR_line_MHz": 0.192}, "H12": {"Vzz_1e21_V_per_m2": 3.21, "asymmetry": 0.18, "isotope": "2H", "quadrupole_coupling_size_MHz": 0.222, "highest_NQR_line_MHz": 0.177}, "H13": {"Vzz_1e21_V_per_m2": 2.66, "asymmetry": 0.04, "isotope": "2H", "quadrupole_coupling_size_MHz": 0.184, "highest_NQR_line_MHz": 0.14}, "H14": {"Vzz_1e21_V_per_m2": 3.49, "asymmetry": 0.17, "isotope": "2H", "quadrupole_coupling_size_MHz": 0.241, "highest_NQR_line_MHz": 0.191}}}, "ground_state": {"method": "r²SCAN+rVV10", "program": "dft", "energy_above_hull_meV_per_atom": 66, "magnetic_order": "none"}, "notes_on_the_results": {"notes": ["By Löwdin's projections, N2's p orbital along the axis of Vzz holds 1.68 electrons, and the two across it 1.29 each on average; N3's p orbital along the axis of Vzz holds 1.70 electrons, and the two across it 1.28 each on average; N4's p orbital along the axis of Vzz holds 1.67 electrons, and the two across it 1.29 each on average. These counts move charge from anions to cations, so they compare only between sites with like neighbours, and to about 0.03 electron. In our tests such counts followed large changes of a gradient, but not always those of about 10%.", "Where the asymmetry is near 1, Vzz's sign and axis say little.", "The remaining notes are on the crystal's structure and ground state.", "Its volume ends 8% smaller than in the measured structure from which it began. The calculation leaves out thermal and zero-point expansion."]}, "run_times": {"this_property": ["r²SCAN+rVV10 single point with electric field gradients (62 atoms, 75 k-points): 24 s on 16 vCPUs (AMD EPYC).", "r²SCAN+rVV10 single point (62 atoms, 75 k-points): 34 s on 16 vCPUs (AMD EPYC).", "Together these used 15 vCPU-minutes."]}}